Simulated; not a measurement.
{"material": "amorphous SiO₂/largely crystalline HfO₂ with an oxide layer of 75% Sr and 25% Pr", "family": "dipole layers between amorphous silica and largely crystalline hafnia", "design": {"dopant": "Sr", "codopant": "Pr", "share": 25}, "added_cations_1e14_per_cm2": {"Pr": 1.81, "Sr": 5.44}, "method": "Learned potentials made this structure. NEP89 quenched the two films, and PET-MAD relaxed them, and then, with every mass set to 25 u, melted the middle of the stack at 5000 K, held it at 3200 K for 4.5 ps, cooled it to 1400 K in 9 ps and then to 100 K, and relaxed it. r²SCAN in our DFT code at 500 eV (PAW, Γ point, dipole correction) then relaxed it for up to 12 steps, towards 0.12 eV/Å. Atoms tagged 0 stayed where the potentials put them, and those tagged 2 moved as one body. The undoped stacks' and crystalline oxides' values were calculated beforehand in our DFT code, with the same PAW files. A threshold shift is the vacuum step of a blank, which is the same stack with a layer of HfO₂, less this stack's. The learned potential is poor for open 4f shells, so it melted La in place of Pr, and only the DFT relaxation tells the two apart. There Pr is trivalent, with its 4f electrons held in the core, so their levels are left out of the gap.", "check_against_measurements": "This method missed its check: for six elements, differences between mean shifts were 0.32 V off, where 0.25 was allowed and predicting no change gives 0.44. That supports a large change's direction, and not its size. The other quantities are unchecked. No measured shift was compared for Pr. Measured with Sr alone, in other stacks: the most negative of five caps of unknown dose (Kirsch et al., Applied Physics Letters, 2008), whose shifts were 0.25 to 0.6 V in size (Sivasubramani et al., VLSI Symposium 2007).", "limits": "There is no silicon channel, gate metal or fixed charge, and the layer was put at the interface by hand. The potentials have no explicit long-range electrostatics. PET-MAD's energies favour large dipoles more than r²SCAN's do, so it probably exaggerates differences between layers. The slab's free faces can set its gap. The melt's height is fixed by an assumed volume for each oxide, which the added thickness mostly repeats.", "note": "This is one small glass. Its step scatters from glass to glass by 0.6 to 1.2 V, depending on the layer, so only the mean of many is a prediction. A state's shares are as our DFT code divides it among the atoms, and another division would give other shares.", "caution": "Some of these results are doubtful; see the notes after them.", "zero_of_the_shifts": "The blank only adds HfO₂ to HfO₂, which should shift nothing, yet its vacuum step lies 0.26 ± 0.05 V from that of the stack with no layer, for an unknown cause. So the zero of these shifts is unsure by about that much, and those from the blank were mostly more negative than the measured ones.", "threshold_shift_of_all_cells_V": {"mean": -0.888, "standard_error": 0.077, "cells": 127, "mean_from_the_stack_with_no_layer": -0.621}, "r2SCAN": {"vacuum_step_hafnia_less_silica_eV": -1.607, "slab_gap_eV": 3.397, "highest_filled_state_shares": {"Si": 0.03, "O": 0.96, "Hf": 0.0, "Pr": 0.0, "Sr": 0.01}, "lowest_empty_state_shares": {"Si": 0.0, "O": 0.39, "Hf": 0.61, "Pr": 0.0, "Sr": 0.0}, "threshold_shift_V": -0.306, "largest_force_left_eV_per_angstrom": 0.094, "dopants": {"Pr": {"effective_coordination_number": 5.63, "oxygen_bond_angstrom": 2.389, "share_of_its_oxygens_on_Si": 0.55, "share_of_its_oxygens_on_Hf": 0.45}, "Sr": {"effective_coordination_number": 5.53, "oxygen_bond_angstrom": 2.502, "share_of_its_oxygens_on_Si": 0.62, "share_of_its_oxygens_on_Hf": 0.46}}, "Si_O_Si_bridges": 42, "oxygens_on_one_Si": 12, "O_O_bonds": 0}, "structure_from_the_learned_potentials": {"cell_angstrom": [10.5, 10.5, 29.0], "elements": "Si Si O O O O Si Si O Si Si Si O O Si O O O O O Si Si Si O Si Si O O Si Si O Si O O O O O Si Si O O O O O O O O O O O Si O Si O O O Si O O O Si O O O O O O O O Si Si O O O O O O O O Hf Hf O Hf Hf O O Hf O O Hf Hf O O O Hf O O O O O O O Hf O O Hf Hf Hf Hf O O Hf Hf O O O Hf Hf O O O O O O Hf O O Hf Hf O O O O Hf O O Hf O O O Hf O Hf O O Pr Sr O Sr O Sr Pr Sr O O O O O O Sr Sr", "tags": "01010001011101111101010101100000111011110001101110110101101000011001101012222211222222211221121212121111111222211221222111212212121221111122111111111111111111111", "positions_angstrom": [[0.085, 1.847, 6.228], [1.071, 8.164, 9.224], [5.733, 1.923, 8.89], [1.676, 2.382, 11.059], [9.48, 2.924, 5.597], [9.494, 8.159, 6.168], [8.336, 3.964, 6.223], [9.505, 9.175, 15.12], [6.788, 7.422, 5.938], [3.229, 2.866, 11.271], [6.897, 2.032, 10.02], [3.963, 0.399, 12.723], [6.843, 3.628, 5.649], [2.794, 7.028, 11.72], [3.285, 8.363, 10.948], [1.988, 5.816, 14.072], [4.361, 7.005, 13.692], [9.309, 8.169, 13.689], [8.656, 5.58, 6.119], [6.787, 7.597, 13.285], [0.212, 9.227, 6.519], [0.149, 2.85, 11.402], [4.4, 2.756, 8.495], [9.891, 1.533, 11.926], [8.275, 7.118, 6.6], [8.704, 7.112, 9.751], [1.812, 9.01, 10.422], [4.267, 8.167, 5.156], [3.259, 9.254, 5.907], [3.869, 7.798, 8.275], [1.657, 8.867, 5.795], [5.261, 3.991, 5.91], [8.059, 9.363, 15.815], [8.177, 5.665, 10.121], [0.028, 4.002, 18.024], [4.216, 2.88, 5.285], [3.835, 9.437, 11.985], [6.841, 0.819, 12.827], [5.74, 6.311, 13.094], [3.692, 3.381, 9.779], [1.594, 2.156, 5.679], [10.28, 0.24, 6.032], [2.362, 7.375, 8.703], [4.418, 8.108, 9.782], [2.766, 0.684, 13.736], [8.092, 7.309, 8.22], [8.285, 1.621, 9.286], [4.0, 1.426, 11.48], [6.951, 3.5, 10.701], [3.715, 9.208, 7.477], [7.369, 4.924, 11.326], [8.329, 8.082, 11.071], [5.203, 6.975, 5.836], [5.962, 5.781, 11.592], [8.313, 3.641, 7.804], [7.814, 10.002, 12.876], [8.013, 8.437, 12.64], [0.012, 2.103, 7.829], [10.338, 7.243, 9.712], [4.516, 6.73, 7.275], [3.172, 1.799, 5.956], [5.078, 5.465, 5.21], [3.427, 1.845, 7.567], [0.212, 3.868, 12.678], [9.997, 3.455, 10.0], [3.462, 0.288, 5.399], [4.916, 3.97, 7.522], [5.409, 0.32, 13.486], [6.656, 1.025, 11.249], [9.313, 2.744, 8.697], [2.721, 7.074, 13.381], [0.502, 9.185, 8.137], [0.466, 9.202, 19.361], [4.33, 4.185, 22.031], [1.853, 2.43, 23.789], [4.662, 5.935, 23.842], [9.912, 2.428, 23.843], [1.853, 5.932, 23.789], [5.353, 0.917, 18.603], [9.396, 5.756, 17.907], [3.219, 9.432, 22.316], [7.102, 9.433, 23.787], [5.807, 7.681, 23.417], [0.555, 4.177, 23.418], [4.329, 0.683, 22.032], [1.802, 7.682, 21.83], [0.554, 7.678, 23.417], [4.838, 2.62, 16.321], [5.581, 7.725, 18.207], [0.558, 0.678, 23.418], [8.47, 9.431, 22.315], [0.061, 0.741, 17.954], [5.724, 6.013, 19.972], [9.582, 0.679, 22.031], [4.014, 2.433, 18.129], [7.052, 7.678, 21.83], [2.799, 0.647, 18.038], [1.853, 9.43, 23.789], [3.054, 7.654, 18.219], [7.104, 5.933, 23.79], [8.254, 5.024, 12.657], [5.142, 5.536, 16.736], [6.919, 4.352, 19.823], [0.361, 2.388, 19.879], [7.952, 2.422, 20.015], [1.749, 7.65, 19.733], [1.504, 4.142, 19.562], [3.218, 5.934, 22.316], [5.804, 0.681, 23.418], [4.661, 9.431, 23.842], [7.1, 2.43, 23.787], [4.328, 9.422, 18.483], [9.403, 9.438, 18.069], [9.912, 5.929, 23.84], [1.802, 4.181, 21.832], [2.843, 4.22, 18.041], [8.469, 2.428, 22.317], [8.469, 5.929, 22.315], [4.659, 2.434, 23.844], [10.395, 8.607, 16.401], [2.893, 2.414, 20.058], [8.402, 7.604, 18.159], [9.58, 4.177, 22.032], [7.313, 1.93, 13.871], [3.219, 2.433, 22.315], [7.052, 0.68, 21.831], [8.297, 9.405, 20.132], [5.804, 4.182, 23.419], [9.327, 2.342, 18.253], [7.049, 4.182, 21.833], [8.28, 5.932, 20.182], [1.802, 0.683, 21.831], [9.58, 7.68, 22.028], [6.978, 7.661, 19.704], [5.266, 3.759, 18.958], [2.888, 5.853, 20.189], [6.919, 0.492, 19.78], [0.507, 6.172, 19.164], [4.33, 7.683, 22.029], [9.912, 9.428, 23.842], [1.499, 0.693, 19.594], [7.928, 4.385, 18.101], [4.331, 5.891, 18.471], [5.747, 9.356, 20.019], [10.341, 10.439, 14.597], [10.147, 5.773, 13.79], [3.623, 4.162, 14.707], [5.986, 5.201, 14.209], [6.408, 0.695, 16.032], [2.921, 9.489, 20.161], [0.888, 10.24, 12.383], [6.904, 4.06, 15.918], [6.002, 7.707, 15.845], [1.955, 8.385, 13.859], [8.561, 2.449, 16.421], [3.543, 3.836, 12.458], [4.597, 9.579, 16.521], [9.122, 5.594, 15.942], [8.026, 0.466, 18.122], [9.64, 2.178, 14.242], [2.165, 9.906, 15.748]]}, "structure_after_r2SCAN": {"cell_angstrom": [10.5, 10.5, 29.0], "elements": "Si Si O O O O Si Si O Si Si Si O O Si O O O O O Si Si Si O Si Si O O Si Si O Si O O O O O Si Si O O O O O O O O O O O Si O Si O O O Si O O O Si O O O O O O O O Si Si O O O O O O O O Hf Hf O Hf Hf O O Hf O O Hf Hf O O O Hf O O O O O O O Hf O O Hf Hf Hf Hf O O Hf Hf O O O Hf Hf O O O O O O Hf O O Hf Hf O O O O Hf O O Hf O O O Hf O Hf O O Pr Sr O Sr O Sr Pr Sr O O O O O O Sr Sr", "tags": "01010001011101111101010101100000111011110001101110110101101000011001101012222211222222211221121212121111111222211221222111212212121221111122111111111111111111111", "positions_angstrom": [[0.085, 1.847, 6.228], [1.061, 8.148, 9.221], [5.733, 1.923, 8.89], [1.616, 2.381, 11.087], [9.48, 2.924, 5.597], [9.494, 8.159, 6.168], [8.336, 3.964, 6.223], [9.431, 8.757, 14.974], [6.788, 7.422, 5.938], [3.213, 2.635, 11.251], [6.922, 1.952, 9.98], [3.841, 0.151, 12.645], [6.843, 3.628, 5.649], [2.797, 6.752, 11.516], [3.286, 8.178, 10.922], [1.905, 5.405, 13.844], [4.212, 6.617, 13.596], [9.147, 7.905, 13.521], [8.656, 5.58, 6.119], [6.548, 7.501, 13.151], [0.212, 9.227, 6.519], [0.066, 2.708, 11.432], [4.4, 2.756, 8.495], [9.842, 1.334, 11.861], [8.275, 7.118, 6.6], [8.671, 7.068, 9.72], [1.842, 8.93, 10.441], [4.267, 8.167, 5.156], [3.259, 9.254, 5.907], [3.869, 7.798, 8.275], [1.657, 8.867, 5.795], [5.261, 3.991, 5.91], [8.024, 8.851, 15.765], [8.13, 5.6, 9.982], [-0.265, 3.253, 17.892], [4.216, 2.88, 5.285], [3.867, 9.114, 12.075], [6.74, 0.699, 12.737], [5.657, 6.087, 12.995], [3.68, 3.281, 9.815], [1.594, 2.156, 5.679], [10.28, 0.24, 6.032], [2.362, 7.375, 8.703], [4.448, 8.055, 9.768], [2.62, 0.356, 13.658], [8.092, 7.309, 8.22], [8.301, 1.564, 9.222], [3.775, 1.076, 11.324], [7.052, 3.378, 10.725], [3.715, 9.208, 7.477], [7.37, 4.872, 11.219], [8.179, 8.033, 10.979], [5.203, 6.975, 5.836], [5.888, 5.582, 11.487], [8.313, 3.641, 7.804], [7.675, 9.85, 12.895], [7.829, 8.281, 12.55], [0.012, 2.103, 7.829], [10.311, 7.252, 9.736], [4.516, 6.73, 7.275], [3.172, 1.799, 5.956], [5.078, 5.465, 5.21], [3.427, 1.845, 7.567], [0.025, 3.617, 12.782], [9.951, 3.396, 10.048], [3.462, 0.288, 5.399], [4.916, 3.97, 7.522], [5.293, 0.267, 13.391], [6.616, 0.896, 11.16], [9.313, 2.744, 8.697], [2.608, 6.676, 13.165], [0.502, 9.185, 8.137], [0.249, 8.441, 19.121], [4.098, 3.422, 21.81], [1.622, 1.667, 23.568], [4.431, 5.172, 23.622], [9.68, 1.665, 23.623], [1.622, 5.169, 23.569], [5.121, 0.219, 18.44], [9.135, 5.005, 17.779], [2.988, 8.669, 22.095], [6.87, 8.67, 23.567], [5.576, 6.918, 23.197], [0.324, 3.414, 23.198], [4.098, -0.08, 21.811], [1.57, 6.92, 21.61], [0.323, 6.916, 23.197], [4.693, 1.972, 16.154], [5.334, 6.964, 18.041], [0.326, -0.085, 23.198], [8.239, 8.668, 22.095], [-0.162, 0.004, 17.764], [5.509, 5.282, 19.791], [9.35, -0.084, 21.81], [3.793, 1.715, 17.904], [6.821, 6.915, 21.61], [2.588, -0.095, 17.82], [1.622, 8.667, 23.568], [2.824, 6.926, 17.999], [6.872, 5.171, 23.57], [8.262, 5.152, 12.502], [4.867, 4.81, 16.534], [6.652, 3.603, 19.599], [0.142, 1.619, 19.701], [7.71, 1.688, 19.81], [1.517, 6.907, 19.507], [1.272, 3.382, 19.352], [2.987, 5.171, 22.096], [5.573, -0.082, 23.198], [4.43, 8.668, 23.622], [6.868, 1.667, 23.567], [4.111, 8.691, 18.283], [9.18, 8.715, 17.82], [9.681, 5.166, 23.62], [1.57, 3.418, 21.612], [2.553, 3.446, 17.783], [8.237, 1.665, 22.096], [8.238, 5.166, 22.095], [4.428, 1.672, 23.623], [10.306, 7.966, 16.126], [2.663, 1.663, 19.842], [8.15, 6.888, 17.9], [9.348, 3.414, 21.811], [7.229, 1.829, 13.761], [2.988, 1.67, 22.095], [6.82, -0.082, 21.611], [8.068, 8.643, 19.928], [5.573, 3.42, 23.199], [9.085, 1.561, 18.092], [6.818, 3.42, 21.612], [8.067, 5.175, 19.947], [1.571, -0.08, 21.61], [9.349, 6.917, 21.808], [6.763, 6.92, 19.496], [4.948, 3.063, 18.823], [2.664, 5.09, 19.962], [6.683, -0.252, 19.58], [0.282, 5.426, 18.97], [4.099, 6.92, 21.809], [9.68, 8.666, 23.622], [1.283, -0.064, 19.377], [7.574, 3.736, 17.846], [4.108, 5.167, 18.288], [5.522, 8.611, 19.804], [10.252, 10.064, 14.564], [10.057, 5.583, 13.828], [3.391, 3.76, 14.726], [6.089, 5.081, 14.158], [6.249, 0.074, 15.862], [2.698, 8.743, 19.952], [0.703, 9.968, 12.306], [6.707, 3.429, 15.617], [6.014, 7.02, 15.788], [1.712, 7.934, 13.599], [8.305, 1.742, 16.3], [3.732, 3.43, 12.505], [4.495, 8.893, 16.349], [8.985, 4.898, 15.8], [7.804, -0.272, 17.957], [9.597, 1.852, 14.252], [2.086, 9.334, 15.53]]}, "notes_on_the_results": {"known_limit": "Where our DFT code holds a lanthanide's 4f shell in the core, it uses pslibrary's PAW files with an added f projector. That projector was set by agreement with VASP, so a repeat in VASP isn't wholly independent. "}, "run_times": ["melt and quench of 2 cells with the learned potential PET-MAD, 64 runs (161 atoms): 2,069 to 5,123 s each on 4 vCPUs (AMD EPYC, Intel Xeon).", "r²SCAN relaxation in our DFT code, 127 runs (161 atoms): 134 to 1,292 s each on 16 vCPUs (AMD EPYC, Intel Xeon).", "HSE06 single point in our DFT code, 4 runs (161 atoms): 418 to 782 s each on 16 vCPUs (AMD EPYC, Intel Xeon)."]}